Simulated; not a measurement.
{"step": "SiH2Cl2* → SiH2Cl* + Cl*", "covered_by": "CH3*, 14 in the cell, or 10.3 a nm²", "face": "C54-TiSi₂(111)", "about": "Part of a network of reactions for the thermal atomic layer deposition of TiSi2 on itself. The slab was cut from the crystal at rev-vdW-DF2's lattice (a = 4.805, b = 8.267, c = 8.541 Å), and is 6.9 Å thick, with its lowest 42% of atoms held and Si outermost. In rev-vdW-DF2 it had the lowest surface energy of 26 endings of 9 low-index faces that aren't polar, each in its smallest cell, at chemical potentials midway between those of the film's equilibria with its two neighbouring solids. In rev-vdW-DF2's tests of this slab with Cl, CO and an adatom, a finer k-mesh than the energies' moved an energy of adsorption by up to 0.01 eV (1.1%), a wider cell (where the site was the same) by 0.006 eV (0.5%), and more held layers by 0.04 eV (3.5%), where the percentages are of those energies' mean size. The film is taken to be this form of the crystal, though it may grow in another, or be amorphous.", "method": "Plane-wave PAW DFT in our DFT code. rev-vdW-DF2 made the structures and vibrations, from starts that learned potentials proposed, and r²SCAN+rVV10, optB88-vdW and RPBE are single points on those structures. optB88-vdW is close kin to rev-vdW-DF2, so their agreement shows little. RPBE has no dispersion, so it binds large fragments too weakly, to the slab and to each other. A star marks what is adsorbed. Energies are electronic, with no zero-point energy unless they say so. PET-MAD ran with D3 dispersion. The slab is Ti24Si48, with its lowest 30 atoms held, in a cell of 1.36 nm² by 27.5 Å, with a dipole correction. Its k-mesh is 2×2 shifted for structures and 3×3 for energies, which are extrapolated from a Gaussian smearing of 0.2 eV. Each energy had a search for lower electronic states. rev-vdW-DF2's also tested for a magnet, and the other methods have spin only where it found one. In a bond or a structure the slab's atoms are marked (s) and the layer's (l), and z is from the slab's highest atom under the layer alone. Atoms count as bonded within 1.22 times the sum of their covalent radii plus 0.1 Å, and hollows of different stacking aren't told apart. Wavenumbers are with the slab held still, so by the reduced mass the stretch of a bond to one of its atoms is too low, by up to about half where that atom is much the lighter. The layer is held still too, so the stretch of a heavy atom's bond to one of its light atoms can be several times too low. The layer's copies are spectators, and whatever the equation names is added to them. Every structure has that same count, which stay whole on the slab but are arranged anew, and its energy is taken against the layer alone, as its own search arranged it, which needn't be the lowest way. What is added can squeeze the spectators into the rest of a small cell, which can cost more than on a wide face at this coverage. Only a metal atom that is added, bare or in a complex, may bond to spectators, and not if one of its ligands is their like. Any other bond to one counts as another species, and so as another step. Whether such a layer would form, or last at a process's temperature, isn't tested here. Each reactant and product is at its lowest found, in a cell of its own with the whole layer. But SiH2Cl2* was sought by landing the free molecule, so a lower form may lie behind a barrier. A path may pass through such a form, and the values still count from the given one.", "the_layer_alone_in_rev-vdW-DF2": {"copies_by_their_bonds": {"C to 1 Si": 9, "C to 1 Si and 1 Ti; H to 1 Ti": 3, "C to 1 Si and 1 Ti": 1, "C to 1 Si and 2 Ti; H to 1 Ti (×2)": 1}, "it_rebuilds_the_face": "It moves atoms of the slab by up to about 1.6 Å."}, "search": "The learned potential PET-MAD began 18 scans and 40 guesses with the bonds half made, tried tops in 96 further arrangements of the spectators, and refined the lowest. DFT tried 1 of its lowest paths, and a lower one may exist. Moves between sites, of the spectators too, are taken to be faster than the step.", "known_errors": ["Against 15 barriers of small molecules on Ru, Rh, Ir and NiAl, derived from measurements (three are those of functionals that match molecular beams, one of them RPBE), the mean absolute error was 0.41 eV (46% of the mean size) in rev-vdW-DF2, 0.50 (55%) in r²SCAN+rVV10, 0.35 (39%) in optB88-vdW and 0.16 (18%) in RPBE. On average rev-vdW-DF2 put the 7 from the gas 0.56 eV (77%) too low, the 5 splittings on the surface 0.29 eV (31%) too low and the 3 recombinations 0.28 eV (22%) too high. In rev-vdW-DF2, 29 differences between them of over 0.2 eV (0.87 on average) were 58% off, and 86% had the right sign. So rev-vdW-DF2 missed our pass mark (0.2 eV and 25%, with differences under 50% off and 85% right in sign). RPBE met it. Trends between faces are barely tested. No measured case had a halogen, a precursor or a large ligand, or was on Mo or a silicide.", "That check is of clean faces. Among spectators only two values were checked, water's binding among O on Ru and CO's barrier to burning among O on Rh (with 0.44 of a layer, against the measured 0.5), and the mean absolute error was 0.18 eV (20% of the mean size) in rev-vdW-DF2, 0.33 (37%) in r²SCAN+rVV10, 0.18 (21%) in optB88-vdW and 0.27 (30%) in RPBE. These are too few for a pass.", "A lower arrangement may exist. A fragment that is no step's reactant has seldom had such a start.", "Of 161 random states and tops on covered faces, a search twice as long from another seed found one lower by over 0.1 eV for 29 (18%), by 1.12 eV at most, and only a higher one for 25. It found one for 1 of the 2 that had none.", "In 14 random cases with no spin in the narrower cells, VASP's r²SCAN+rVV10 gave the saddles' heights over their two ends within 0.008 eV of this program's on average (1.0% of their mean size), and 0.04 eV at worst."], "outcome": "The top is a saddle that was converged on DFT's forces, with a negative curvature along its mode. DFT relaxations from its two sides gave the structures before and after it. Those could stop at 0.05 eV/Å, so either may be a shelf and no true minimum.", "top_above_the_free_molecule_eV": {"covered": {"r²SCAN+rVV10": 1.99, "optB88-vdW": 1.84, "RPBE": 3.18, "signs": "agree"}}, "top_above_the_products_eV": {"covered": {"r²SCAN+rVV10": 1.5, "optB88-vdW": 1.34, "RPBE": 1.43}}, "rates": {"about": "By transition-state theory, at kT/h over the highest in free energy of the top and the two sides, with no tunnelling, diffusion or count of equivalent paths. Where two fragments meet, a constant is per site, and is to be multiplied by both coverages. The adsorbate's atoms vibrate harmonically on a rigid slab, with imaginary modes and those under 50 cm⁻¹ raised to that, which understates the entropy of what is loosely bound. They leave out the layer's own vibrations and the entropy of its arrangements. The reactants apart have no energy here, so no rise to them is counted.", "°C": [200, 300, 400], "backward": {"rev-vdW-DF2_zero_point_change_to_the_top_eV": -0.08, "rev-vdW-DF2_prefactor_over_the_top_at_300_°C_per_s": "1.8e+14", "log10_rate_constant_per_s": {"rev-vdW-DF2": [0.5, 3.0, 4.7], "r²SCAN+rVV10": [-1.0, 1.8, 3.7], "optB88-vdW": [0.8, 3.2, 4.9], "RPBE": [-0.2, 2.4, 4.2], "range": [1.8, 1.4, 1.2], "range_without_RPBE": [1.8, 1.4, 1.2]}}}, "in_rev-vdW-DF2": {"apart": {"Cl*": "Cl to 1 Si", "SiH2Cl*": "Si to 1 Si and 1 Ti; H to 1 Ti"}, "along_the_path": {"before": {"eV_against_the_top_on_the_structures_mesh": -1.81, "parting_Cl1–Si2_Å": 2.06, "bonded": "it lies clear of the slab"}, "top": {"eV_against_the_top_on_the_structures_mesh": 0.0, "parting_Cl1–Si2_Å": 2.75, "bonded": "Cl to 1 Si and 1 Ti"}, "after": {"eV_against_the_top_on_the_structures_mesh": -0.21, "parting_Cl1–Si2_Å": 4.33, "bonded": "Cl to 1 Si and 1 Ti"}}, "at_the_top": {"bonds_to_the_slab_Å": {"Cl1–Si(s)": [2.48], "Cl1–Ti(s)": [2.81]}, "own_bonds_Å": {"Si2–H3": 1.51, "Si2–H4": 1.5, "Si2–Cl5": 2.12}, "bader_charge_e": -0.69, "bader_charges_e": {"Cl1": -0.62, "Si2": 1.95, "H3": -0.62, "H4": -0.64, "Cl5": -0.75}, "work_function_eV": {"the_layer_alone": 3.54, "with_it": 4.08}, "moment_of_the_cell_μB": 0.47, "wavenumbers_cm-1": "140i 32 42 67 81 112 169 206 224 442 623 664 878 2031 2087", "to_the_nearest_spectators_Å": ["Cl1–H(l) 2.37", "Cl1–H(l) 2.56", "Cl1–H(l) 2.57"], "structure_Å": "Cl1 0.00 0.00 1.00; Si2 -0.32 -0.53 3.69; H3 -0.93 0.24 4.83; H4 1.10 -0.85 4.07; Cl5 -1.29 -2.42 3.75; Ti(s) -1.04 1.02 -1.41; Si(s) 0.93 -0.57 -1.22; H(l) -0.35 2.11 2.03; H(l) 2.25 -0.68 2.00; H(l) 1.80 1.44 2.13"}}, "notes": ["In rev-vdW-DF2 the minimum just before the top lies 0.22 eV below the lowest state that the reactant's own search found, so no energy or rate is taken from that state.", "The clean face's top is no saddle.", "The two faces' tops are bound in unlike ways, so their difference includes a change of path."], "doubts": ["Some of these results are doubtful; see the notes after them."], "notes_on_the_results": {"doubts": ["In rev-vdW-DF2 3 of 4 starts of Cl* didn't stay as they were. The lowest of those moved an atom of the surface by 2.6 Å, 0.95 eV below the given state, which may be short-lived.", "SiH2Cl*, with the layer, moves an atom of the slab by about 1.92 Å, so it doesn't simply lie on the face as that was cut.", "The top, with the layer, moves an atom of the slab by about 2.13 Å, so it doesn't simply lie on the face as that was cut.", "Past the top one product has yet to bond to the surface. DFT didn't follow the rest of the way, so the barrier may be too low."]}, "run_times": ["a search for a fragment's layers with the learned potential PET-MAD (168 atoms): 6,295 s on 16 vCPUs (AMD EPYC).", "anneals by molecular dynamics, and relaxations with a learned potential, and not DFT (128 atoms): 128 s on one shared H100.", "relaxations with a learned potential, and not DFT (128 atoms): 2 s on one shared H100.", "rev-vdW-DF2 relaxation of a slab in our DFT code, 5 runs (128 atoms): 101 to 321 s each on 16 vCPUs (AMD EPYC).", "rev-vdW-DF2 single point on a slab in our DFT code, with a search for lower electronic states, 6 runs (128 to 133 atoms): 38 to 2,138 s each on 16 vCPUs (AMD EPYC, Intel Xeon).", "a search for a fragment's poses with the learned potential PET-MAD (77 atoms): 497 s on 16 vCPUs (AMD EPYC).", "a search for a step's saddles with the learned potential PET-MAD, 2 runs (77 to 133 atoms): 1,025 to 3,943 s each on 16 vCPUs (AMD EPYC, Intel Xeon).", "a search for a fragment's poses among spectators with the learned potential PET-MAD (133 atoms): 1,878 s on 16 vCPUs (Intel Xeon).", "rev-vdW-DF2 search for a saddle and its ends in our DFT code, with the learned potential PET-MAD choosing the steps (133 atoms): 2,033 s on 16 vCPUs (Intel Xeon).", "r²SCAN+rVV10 single point on a slab in our DFT code, with a search for lower electronic states, 2 runs (128 atoms): 288 to 388 s each on 16 vCPUs (Intel Xeon).", "optB88-vdW single point on a slab in our DFT code, with a search for lower electronic states, 2 runs (128 atoms): 43 to 56 s each on 16 vCPUs (AMD EPYC).", "RPBE single point on a slab in our DFT code, with a search for lower electronic states, 2 runs (128 atoms): 36 to 42 s each on 16 vCPUs (AMD EPYC, Intel Xeon).", "r²SCAN+rVV10 single point on a slab in our DFT code, with a search for lower electronic states (133 atoms): 245 s on 32 vCPUs (AMD EPYC).", "optB88-vdW single point on a slab in our DFT code, with a search for lower electronic states (133 atoms): 297 s on 32 vCPUs (Intel Xeon).", "RPBE single point on a slab in our DFT code, with a search for lower electronic states (133 atoms): 129 s on 32 vCPUs (AMD EPYC).", "rev-vdW-DF2 force constants of an adsorbate by finite differences in our DFT code (133 atoms): 643 s on 16 vCPUs (Intel Xeon)."]}